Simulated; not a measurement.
{"formula": "Sb3AsTe3", "space_group": "R-3m", "property": "optical response and colour of a metal", "method": {"name": "r²SCAN+rVV10", "program": "dft", "known_error": "In our tests on 21 metals, its reflectance near 633 nm missed the measured one by 4 percentage points in the median, but by 19 to 28 in copper, TiN and AuAl₂, and in an earlier test by 38 in VN."}, "notes": ["The spectrum is that of independent particles, without local fields or spin–orbit coupling. The free electrons' damping isn't calculated, but taken as 0.1 eV. The transitions between bands are smeared by 0.1 eV, and their lifetimes, which would smooth peaks and dips, are left out.", "A reflectance is a flat surface's at normal incidence, and the colour is that of its mirror reflection in daylight. They and ε are means over polarisations. The film is free-standing and has that mean ε, and the sunlight is AM1.5G. The sphere is far smaller than the wavelength, and a value for a range is a mean over photon energy.", "Local fields would change ε most for light polarised perpendicular to its layers."], "caution": "Some of these results are doubtful; see the notes after them.", "values": {"unscreened_plasma_energy_of_free_electrons_eV": null, "polarisation_of_plasmon_and_onset": "none, as they are those of the mean ε", "lowest_plasmon_eV": null, "interband_onset_eV": null, "reflectance_percent": {"450 nm": 75, "550 nm": 72, "633 nm": 71, "650 nm": 70}, "permittivity_at_633_nm": {"ε1": -4.2, "ε2": 58}, "interband_ε2": {"0.5 eV": 30, "0.75 eV": 33, "1 eV": 43, "1.25 eV": 52, "1.5 eV": 59, "2 eV": 57, "3 eV": 15, "5 eV": 3.5}, "plasmonic_quality_−ε1/ε2_at_633_nm": 0.07, "colour_CIELAB": {"L*": 88, "a*": 1, "b*": -2, "C*": 2}, "sunlight_absorbed_by_an_opaque_piece_percent": 32, "daylight_through_a_10_nm_film_percent": 8, "width_of_hyperbolic_range_eV": 0.0, "absorption_of_a_small_sphere_in_water_um2_per_um3": {"400 to 700 nm": 7.1, "700 to 1350 nm": 1.8}, "mean_interband_ε2_from_800_to_2500_nm": 44}, "structure": {"cell": {"a": 4.214, "c": 83.481}, "sites": [["Sb", "6c", 0, 0, 0.0281], ["Sb", "6c", 0, 0, 0.2536], ["Sb", "6c", 0, 0, 0.4612], ["As", "6c", 0, 0, 0.3211], ["Te", "6c", 0, 0, 0.1038], ["Te", "6c", 0, 0, 0.1848], ["Te", "6c", 0, 0, 0.3923]], "relaxed_in": "r²SCAN+rVV10", "starting_structure": "a calculated one, made by putting other elements into a structure from the Materials Project or the Crystallography Open Database and relaxing it with the learned potential PET-OMat"}, "ground_state": {"method": "r²SCAN+rVV10", "program": "dft", "energy_above_hull_meV_per_atom": 22, "magnetic_order": "none"}, "notes_on_the_results": {"notes": ["In this method it is a semimetal, whose few free carriers depend on how the Fermi level is smeared. Their plasma energy comes out about 0.7 eV (0.8 across c and 0.4 along c), which is too rough to count as a value, and the plasmon gets none either.", "Up to 8 eV, the mean ε₂ of the transitions between bands has local peaks of 58 at 1.5 eV, 4.2 at 5.6 eV and 5.7 at 7.1 eV. It is already over 1 at 0.3 eV, the lowest energy that is looked at, so no onset is given.", "At 633 nm, by axis, ε is −12 + 50i across c and 11 + 75i along c.", "The absorption of a small sphere of it in water has no strong, clear peak between 0.5 and 5 eV, but rises to 151 μm² per μm³ by 5 eV. The sphere's plasmon needs ε₁ near −3.5 and a small ε₂.", "From 6.54 eV to 6.94 eV, ε₁ is negative for one polarisation and positive for another, and that is the widest of several such stretches. But to count as hyperbolic it has to be larger in size than ε₂ in both, and no such range is 0.05 eV wide. Within that stretch it comes nearest at 6.84 eV, where ε is −0.46 + 4.1i across c and 0.41 + 3.8i along c.", "The remaining notes are on the crystal's structure and ground state.", "The ground state's bands, in r²SCAN+rVV10, touch or overlap only slightly, and that functional can close a real gap."]}, "run_times": {"this_property": ["r²SCAN+rVV10 single point with independent-particle optics (14 atoms, 169 k-points, 115 empty bands): 38 min on 16 vCPUs (AMD EPYC)."]}}